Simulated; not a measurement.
{"formula": "BaMo3O10", "space_group": "P2_1/c", "property": "electric field gradients and quadrupole couplings", "method": {"name": "r²SCAN", "program": "dft", "known_error": "In our tests on 74 crystals, 83 quadrupole couplings of various elements lay typically 10% from the measured ones, and within 25% four times in five, though small ones can be far off."}, "notes": ["The gradients are for atoms at rest. Vzz is the tensor's principal value of largest size. A coupling is the size of eQVzz/h, for the isotope's tabulated quadrupole moment Q (Stone, IAEA, INDC(NDS)-0833, 2021). A site's number counts its element's sites in the structure's order.", "The remaining notes are on the crystal's structure and ground state.", "The gap in r²SCAN is typically 20 to 30% too narrow, by our tests."], "caution": "Some of these results are doubtful; see the notes after them.", "values": {"sites": {"Ba": {"Vzz_1e21_V_per_m2": -10.2, "asymmetry": 0.3, "isotope": "137Ba", "quadrupole_coupling_size_MHz": 58.3, "highest_NQR_line_MHz": 29.6}, "Mo1": {"Vzz_1e21_V_per_m2": -9.51, "asymmetry": 0.94, "isotope": "95Mo", "quadrupole_coupling_size_MHz": 5.06, "highest_NQR_line_MHz": 1.35}, "Mo2": {"Vzz_1e21_V_per_m2": 6.32, "asymmetry": 0.64, "isotope": "95Mo", "quadrupole_coupling_size_MHz": 3.36, "highest_NQR_line_MHz": 0.945}, "Mo3": {"Vzz_1e21_V_per_m2": -11.3, "asymmetry": 0.84, "isotope": "95Mo", "quadrupole_coupling_size_MHz": 6.01, "highest_NQR_line_MHz": 1.63}, "O1": {"Vzz_1e21_V_per_m2": 5.09, "asymmetry": 0.76, "Vzz_axis": "along b", "isotope": "17O", "quadrupole_coupling_size_MHz": 3.15, "highest_NQR_line_MHz": 0.867}, "O2": {"Vzz_1e21_V_per_m2": 3.64, "asymmetry": 0.43, "Vzz_axis": "at 70° to its shortest bond (to Mo)", "isotope": "17O", "quadrupole_coupling_size_MHz": 2.26, "highest_NQR_line_MHz": 0.654}, "O3": {"Vzz_1e21_V_per_m2": 2.9, "asymmetry": 0.86, "Vzz_axis": "along b", "isotope": "17O", "quadrupole_coupling_size_MHz": 1.79, "highest_NQR_line_MHz": 0.485}, "O4": {"Vzz_1e21_V_per_m2": 0.89, "asymmetry": 0.8, "Vzz_axis": "at 76° to its shortest bond (to Mo)", "isotope": "17O", "quadrupole_coupling_size_MHz": 0.549, "highest_NQR_line_MHz": 0.15}, "O5": {"Vzz_1e21_V_per_m2": -1.42, "asymmetry": 0.85, "Vzz_axis": "at 57° to its shortest bond (to Mo)", "isotope": "17O", "quadrupole_coupling_size_MHz": 0.877, "highest_NQR_line_MHz": 0.238}, "O6": {"Vzz_1e21_V_per_m2": 5.72, "asymmetry": 0.2, "Vzz_axis": "along b (towards a neighbouring Mo)", "isotope": "17O", "quadrupole_coupling_size_MHz": 3.54, "highest_NQR_line_MHz": 1.05}, "O7": {"Vzz_1e21_V_per_m2": 5.46, "asymmetry": 0.83, "Vzz_axis": "towards a neighbouring Mo", "isotope": "17O", "quadrupole_coupling_size_MHz": 3.38, "highest_NQR_line_MHz": 0.919}, "O8": {"Vzz_1e21_V_per_m2": -3.31, "asymmetry": 0.75, "Vzz_axis": "at 82° to its shortest bond (to Mo)", "isotope": "17O", "quadrupole_coupling_size_MHz": 2.05, "highest_NQR_line_MHz": 0.564}, "O9": {"Vzz_1e21_V_per_m2": 3.13, "asymmetry": 0.88, "Vzz_axis": "towards a neighbouring Mo", "isotope": "17O", "quadrupole_coupling_size_MHz": 1.94, "highest_NQR_line_MHz": 0.522}, "O10": {"Vzz_1e21_V_per_m2": -2.81, "asymmetry": 0.91, "Vzz_axis": "along a", "isotope": "17O", "quadrupole_coupling_size_MHz": 1.74, "highest_NQR_line_MHz": 0.467}}}, "structure": {"cell": {"a": 7.064, "b": 7.571, "c": 15.137, "beta": 106.35}, "sites": [["Ba", "4e", 0.1779, 0.1278, 0.3165], ["Mo", "4e", 0.2818, 0.137, 0.6002], ["Mo", "4e", 0.3296, 0.6473, 0.6348], ["Mo", "4e", 0.3479, 0.6276, 0.4148], ["O", "4e", 0.1069, 0.1468, 0.6607], ["O", "4e", 0.111, 0.6113, 0.6617], ["O", "4e", 0.1466, 0.1297, 0.4877], ["O", "4e", 0.189, 0.6152, 0.3066], ["O", "4e", 0.1961, 0.6359, 0.4909], ["O", "4e", 0.3439, 0.6128, 0.1195], ["O", "4e", 0.3663, 0.1205, 0.1149], ["O", "4e", 0.4332, 0.6394, 0.9157], ["O", "4e", 0.4318, 0.1128, 0.929], ["O", "4e", 0.4954, 0.135, 0.7577]], "relaxed_in": "r²SCAN", "starting_structure": "a calculated one from the Alexandria database"}, "ground_state": {"method": "r²SCAN", "program": "dft", "energy_above_hull_meV_per_atom": 6, "magnetic_order": "none"}, "notes_on_the_results": {"notes": ["By Löwdin's projections, O1's p orbital along the axis of Vzz holds 1.49 electrons, and the two across it 1.60 each on average; O6's p orbital along the axis of Vzz holds 1.52 electrons, and the two across it 1.67 each on average; O7's p orbital along the axis of Vzz holds 1.56 electrons, and the two across it 1.70 each on average. These counts move charge from anions to cations, so they compare only between sites with like neighbours, and to about 0.03 electron. In our tests an imbalance of under 0.2 electron followed the gradient poorly.", "Where the asymmetry is near 1, Vzz's sign and axis say little."]}, "run_times": {"this_property": ["r²SCAN single point with electric field gradients (56 atoms, 48 k-points): 36 s on 16 vCPUs (AMD EPYC).", "r²SCAN single point (56 atoms, 48 k-points): 58 s on 16 vCPUs (AMD EPYC).", "Together these used 25 vCPU-minutes."]}}